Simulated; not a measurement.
{"material": "amorphous Al₄₃B₃₁Si₁₈Ba₈ oxynitride with 34% N", "nominal_atomic_percent": {"Al": 18.5, "B": 13.33, "Ba": 3.44, "N": 19.38, "O": 37.61, "Si": 7.74}, "how_its_cells_were_made": "The learned potential PET-MAD-S 1.6 cooled 6 melts of about 98 atoms (starting temperature 3800 to 4400 K) at 100 to 120 K/ps, with its pressure corrected to DFT's, to 45% of their starting temperature, and then to 300 K in a few ps. VASP, in r²SCAN+rVV10 without spin, then relaxed each glass's atoms and volume at 0 K. Springs kept the hot anions from pairing. So fast a quench leaves more disorder than a real glass has, and the composition may really crystallise or unmix.", "caution": "Some of these results are doubtful; see the notes after them.", "cell": "Number 5 of 6. One cell's values scatter about the glass's.", "atoms_in_the_cell": {"Al": 18, "B": 13, "Ba": 4, "N": 19, "O": 36, "Si": 7}, "structure": {"method": "A learned potential's quench, last relaxed in r²SCAN+rVV10 by our DFT code.", "cubic_cell_side_angstrom": 10.424, "positions_angstrom": {"Al": [[7.96, 2.43, 3.51], [8.55, 5.77, 0.01], [10.1, 5.41, 7.37], [9.18, 10.28, 2.78], [2.86, 0.69, 3.63], [1.25, 8.6, 5.36], [9.99, 4.83, 2.42], [3.79, 9.94, 9.56], [7.51, 5.09, 7.35], [7.16, 10.03, 6.32], [6.17, 2.66, 6.26], [10.0, 8.03, 0.77], [1.91, 1.02, 6.46], [4.47, 7.91, 1.33], [2.54, 5.63, 7.17], [7.01, 5.04, 4.52], [8.56, 3.06, 8.56], [3.79, 2.42, 8.33]], "B": [[5.51, 5.97, 7.19], [4.97, 6.53, 9.0], [9.55, 4.52, 5.08], [6.82, 4.52, 1.84], [5.2, 6.22, 2.67], [9.43, 0.86, 5.6], [4.38, 3.47, 0.37], [2.34, 8.5, 7.5], [4.87, 3.8, 2.86], [1.9, 8.72, 9.73], [5.68, 0.73, 4.32], [2.25, 8.39, 3.2], [1.04, 3.22, 8.0]], "Ba": [[2.25, 5.45, 0.33], [6.16, 1.05, 0.83], [4.4, 8.01, 5.33], [10.18, 0.07, 8.54]], "N": [[5.72, 7.55, 2.85], [8.01, 6.68, 4.25], [1.2, 4.7, 8.06], [10.42, 9.58, 1.64], [5.9, 4.94, 2.96], [4.53, 3.21, 1.66], [8.76, 6.78, 7.12], [9.18, 3.98, 3.85], [0.01, 5.73, 5.29], [2.04, 10.05, 10.23], [6.15, 5.46, 6.08], [6.4, 6.48, 8.4], [4.22, 6.11, 7.78], [2.63, 4.84, 5.43], [2.16, 9.62, 6.63], [2.07, 2.25, 7.76], [1.96, 7.34, 4.14], [2.95, 8.46, 8.76], [4.09, 3.69, 9.55]], "O": [[3.99, 6.15, 2.11], [2.61, 1.87, 5.01], [10.18, 2.68, 8.15], [8.53, 7.53, 9.79], [4.49, 0.16, 3.99], [8.36, 2.04, 9.95], [0.85, 7.85, 9.97], [0.35, 1.5, 0.33], [4.52, 0.88, 8.76], [1.24, 5.02, 2.91], [6.82, 8.95, 4.99], [2.1, 1.11, 2.16], [9.8, 3.84, 0.95], [9.71, 6.33, 1.31], [8.47, 0.73, 6.59], [1.81, 7.31, 6.88], [5.96, 0.88, 5.78], [8.83, 1.45, 2.02], [8.0, 9.02, 2.63], [1.93, 9.61, 3.93], [4.43, 2.99, 6.6], [6.56, 1.16, 3.43], [9.92, 8.51, 5.3], [4.6, 6.85, 10.23], [8.73, 4.85, 8.87], [7.34, 3.3, 2.0], [7.34, 9.1, 7.82], [2.89, 8.46, 2.04], [0.27, 0.93, 5.96], [4.38, 3.3, 4.03], [9.04, 0.86, 4.28], [8.97, 4.28, 6.37], [7.11, 5.36, 0.84], [7.0, 3.24, 4.86], [4.85, 9.4, 0.43], [7.04, 3.26, 7.7]], "Si": [[1.2, 0.28, 1.1], [9.42, 2.28, 0.75], [7.74, 7.6, 8.29], [1.56, 5.7, 4.36], [3.41, 3.34, 5.31], [9.2, 7.05, 5.41], [7.17, 8.04, 3.61]]}}, "density": {"method": "The volume that VASP's r²SCAN+rVV10 gave after the learned potential's quench.", "known_error": "It was 4% from the measured density (root mean square) in 45 oxide glasses and dense films.", "g_per_cm3": 3.25}, "thermal_conductivity": {"method": "Calculated by the harmonic theory of Allen and Feldman, in r²SCAN+rVV10 without spin, by our plane-wave PAW DFT code. That relaxed the cell's atoms again at its volume, to 0.003 eV/Å, and found its force constants by perturbation theory, at 500 eV and Γ. They were interpolated to 4×4×4 wavevectors, with the long-ranged forces of the Born charges. A mode's diffusivity sums its couplings to the others by the heat flux, and we gave that sum's delta function a Gaussian's standard deviation of 1.7 meV, which is four spacings of the lower half of the modes. The modes have Bose–Einstein statistics, and the structure is frozen at every temperature. Anharmonicity, the long free paths of sound waves, any electrons' heat and a film's interfaces are left out.", "known_error": "It usually reads low, and it failed its check on films. For about 55 bulk oxide glasses at room temperature, it gave a median 0.8 of the measured value, and 0.65 to 1.1 for eight in ten. About a quarter of those were measured as diffusivities, which we multiplied by our own heat capacities. For 19 oxide and nitride films the median was 0.8 too, but that range was 0.5 to 1.6, and it predicted the changes between one laboratory's films no better than assuming none. In–Zn and In–Ga–Zn oxides read 0.45 to 0.75, and no oxide of Hf or Zr could be checked. Other temperatures are nearly unchecked, and the cold values can be much lower still, as Si₃N₄'s was at 100 K.", "at_300_k_w_per_m_k": 0.914, "along_x_y_and_z_at_300_k_w_per_m_k": [0.885, 0.921, 0.937], "by_temperature_w_per_m_k": {"100 K": 0.389, "150 K": 0.587, "200 K": 0.732, "250 K": 0.838, "300 K": 0.914, "400 K": 1.02, "500 K": 1.07, "600 K": 1.11}}, "dielectric_response": {"method": "Perturbation theory in r²SCAN+rVV10 by our DFT code, on a shifted 2×2×2 mesh, with the ions' part from the harmonic modes at Γ. One soft mode can dominate that part in a cell.", "known_error": "These weren't themselves checked against measurements. In 356 oxide cells both constants were a median 2% above those of a method in VASP, whose static constant erred by about 25% against measured oxides. That one was 1.6 to 1.8 times too high for five of nine films with much La or Zr, and only 0.4 to 0.6 of the four highest measured constants, those of Nb₂O₅, SrTa₂O₆, LaLuO₃ and a bismuth borate.", "electronic_dielectric_constant": 3.17, "static_dielectric_constant": 8.87, "mean_born_charges_e": {"Al": 2.8, "B": 1.95, "Ba": 2.7, "N": -2.15, "O": -1.9, "Si": 3.23}}, "notes_on_the_results": {"caution": ["In this cell, as last relaxed in r²SCAN+rVV10 by our DFT code, boron has only two neighbours within 2 Å at 1 of 13 sites. The learned potential's fast quench often leaves such atoms, which a real glass needn't have. In r²SCAN+rVV10, cells with them typically have a harmonic mode at 1,800 to 2,100 cm⁻¹, which cells without them lack."]}, "run_times": ["r²SCAN+rVV10 relaxation, perturbation theory with a field and Allen–Feldman sums in our DFT code (97 atoms): 329 s on 16 vCPUs (AMD EPYC)."]}